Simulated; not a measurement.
{"formula": "Mg3NiIn", "space_group": "Pmma", "property": "optical response and colour of a metal", "method": {"name": "r²SCAN", "program": "dft", "known_error": "In our tests on 21 metals, its reflectance near 633 nm missed the measured one by 4 percentage points in the median, but by 19 to 28 in copper, TiN and AuAl₂, and in an earlier test by 38 in VN."}, "notes": ["The spectrum is that of independent particles, without local fields or spin–orbit coupling. The free electrons' damping isn't calculated, but taken as 0.1 eV. The transitions between bands are smeared by 0.1 eV, and their lifetimes, which would smooth peaks and dips, are left out.", "A reflectance is a flat surface's at normal incidence, and the colour is that of its mirror reflection in daylight. They and ε are means over polarisations. The film is free-standing and has that mean ε, and the sunlight is AM1.5G. The sphere is far smaller than the wavelength, and a value for a range is a mean over photon energy. The dip is the lowest clear local minimum from 390 to 750 nm, and its place is only rough.", "The lowest plasmon is taken as the first energy at which ε₁ rises through zero with an ε₂ under 2, or under 5 if that zero is sharp. The strongest peak of energy loss can lie far higher. Over 8 eV ε₁ often grazes zero, so the plasmon can be many eV wide, and another zero could have counted. Its energy hasn't been tested against measurement."], "structure": {"cell": {"a": 8.682, "b": 2.988, "c": 7.404}, "sites": [["Mg", "2e", 0.25, 0, 0.0498], ["Mg", "4i", 0.0488, 0, 0.7147], ["Ni", "2b", 0, 0.5, 0], ["In", "2f", 0.25, 0.5, 0.4234]], "relaxed_in": "r²SCAN", "starting_structure": "a calculated one from the Alexandria database"}, "values": {"unscreened_plasma_energy_of_free_electrons_eV": 5.24, "least_unscreened_plasma_energy_over_polarisations_eV": 4.39, "polarisation_of_plasmon_and_onset": "along b", "lowest_plasmon_eV": 11.78, "interband_onset_eV": null, "reflectance_percent": {"450 nm": 72, "550 nm": 70, "633 nm": 68, "650 nm": 69}, "permittivity_at_633_nm": {"ε1": -12, "ε2": 24}, "dip_in_reflectance": {"wavelength_nm": 600, "reflectance_percent": 67}, "interband_ε2": {"0.5 eV": 120, "0.75 eV": 77, "1 eV": 51, "1.25 eV": 34, "1.5 eV": 26, "2 eV": 24, "3 eV": 11, "5 eV": 2.3}, "plasmonic_quality_−ε1/ε2_at_633_nm": 0.52, "colour_CIELAB": {"L*": 87, "a*": -1, "b*": -3, "C*": 3}, "sunlight_absorbed_by_an_opaque_piece_percent": 26, "daylight_through_a_10_nm_film_percent": 16, "width_of_hyperbolic_range_eV": 0.0, "absorption_of_a_small_sphere_in_water_um2_per_um3": {"400 to 700 nm": 11, "700 to 1350 nm": 3.3}, "mean_interband_ε2_from_800_to_2500_nm": 55}, "ground_state": {"method": "r²SCAN", "program": "dft", "energy_above_hull_meV_per_atom": 70, "magnetic_order": "none"}, "notes_on_the_results": {"notes": ["The free electrons' plasma energy is 5.24 eV (5.5 along a, 5.7 along b and 4.4 along c). The plasmon is given for light polarised along b, where the crystal conducts best. With the transitions between bands, the lowest plasmon lies at 11.78 eV, where that polarisation's ε₁ rises through zero and ε₂, with the free electrons' part, is 0.35.", "For light polarised along b, the ε₂ of the transitions between bands is already over 1 at 0.3 eV, the lowest energy that is looked at, so no onset is given. A clear window, in which it stays under 1 just above the plasmon, is looked for only where the plasmon lies under 5 eV.", "At 633 nm, depending on the polarisation, it reflects 72% along a, 68% along b and 64% along c, a contrast of 8 points.", "The absorption of a small sphere of it in water has no strong, clear peak between 0.5 and 5 eV, but rises to 178 μm² per μm³ by 5 eV. The sphere's plasmon needs ε₁ near −3.5 and a small ε₂."]}, "run_times": {"this_property": ["r²SCAN single point with independent-particle optics (10 atoms, 320 k-points, 160-point k-mesh for the optics, 128 bands, k·p interpolation between the k-points): 93 s on 4 vCPUs (AMD EPYC)."]}}